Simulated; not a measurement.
{"formula": "SrMn2Sb2", "space_group": "P-3m1", "property": "surface energy and band edges", "of": {"face": "(1 0 -1 1)", "termination": "Mn, with Sb at 0.76 Å beneath it as cut"}, "method": {"name": "r²SCAN+rVV10 on a slab, with HSE06 for the band edges that are marked so", "program": "dft", "known_error": "Magnets with a gap are untested, and on ten faces of other crystals ionisation energies were on average 0.8 eV too low in r²SCAN and 0.4 eV off in HSE06, and up to 1.7 and 1.1 too low."}, "notes": ["The slab was started in the crystal's magnetic order, and no other was tried at the face.", "The moments are sizes, for each element's outermost atoms, however deep those lie. Each is within a sphere whose radius is about 0.4 of its atom's shortest bond, so a change in that bond at the face changes the value by that alone.", "The slab's atoms weren't shaken in DFT, so any distortion that orders the orbitals at the face may have been missed. In our tests with a U on six faces whose ions have a choice of orbitals, shaking lowered two surface energies, by 12 and 23%.", "The slab is bare and stoichiometric. A learned potential (PET-OMat) chose its cut and starting positions, from which r²SCAN+rVV10 relaxed it, with its middle held. A reconstruction may have been missed.", "The remaining notes are on the crystal's structure and ground state.", "Without a U, the gap in r²SCAN+rVV10 of a compound with moments on an open d shell can be several times too narrow.", "With spin–orbit coupling a gap in r²SCAN+rVV10 is usually too narrow, so it needn't be nearer the real one than the gap without.", "r²SCAN+rVV10 can choose the wrong magnetic order, or give one to a crystal that really has none."], "values": {"surface_energy_J_per_m2": 0.58, "ionisation_energy_eV": 3.6, "electron_affinity_eV": 3.22, "ionisation_energy_hse06_eV": 3.78, "electron_affinity_hse06_eV": 2.91, "gap_at_face_eV": 0.38, "tensile_surface_stress_averaged_over_directions_N_per_m": -0.1, "outer_atoms_move_out_from_slab_middle_A": {"Mn": -0.61}, "moment_within_spheres_of_topmost_atoms_μB": {"Mn": 4.2}, "their_moment_within_spheres_in_the_crystal_μB": {"Mn": 4.24}}, "structure": {"cell": {"a": 4.563, "c": 7.708}, "sites": [["Sr", "1a", 0, 0, 0], ["Mn", "2d", "1/3", "2/3", 0.3828], ["Sb", "2d", "1/3", "2/3", 0.7342]], "relaxed_in": "r²SCAN+rVV10", "starting_structure": "a calculated one from the Materials Project", "slab": {"atoms": 30, "thickness_A": 21.1, "surface_cell": {"a": 4.56, "b": 8.96, "gamma": 75.2}}}, "ground_state": {"method": "r²SCAN+rVV10", "program": "dft", "energy_above_hull_meV_per_atom": 0, "magnetic_order": "antiferromagnetic"}, "notes_on_the_results": {"notes": ["The cut breaks 5.1 Mn–Sb (2.78 Å) and 5.1 Sr–Sb (3.34 Å) bonds per nm², besides 2.5 Mn–Mn (3.19 Å) contacts, for the two new faces together.", "The values leave out spin–orbit coupling, which takes the crystal's gap from 0.38 to 0.26 eV, and can move both band edges."]}, "run_times": {"this_property": ["The learned potential PET-OMat, first guess at the structure, which DFT may not use (5 atoms): 11 s on 4 vCPUs (AMD EPYC).", "The learned potential PET-OMat, screening and relaxations of candidate slabs, 3 runs (at most 96 atoms): from 61 s (1 face) to 2.7 min (12 faces) on 16 vCPUs (AMD EPYC), summing to 5.2 min.", "r²SCAN+rVV10 relaxation in a fixed cell, 7 runs (spin-polarised, cell with vacuum): from 49 s (30 atoms, 15 k-points, 2 steps) to 14 min (90 atoms, 6 k-points, 10 steps) on 16 vCPUs (AMD EPYC), summing to 34 min.", "r²SCAN+rVV10 single point, 14 runs (spin-polarised): from 17 s (20 atoms, 8 k-points, cell with vacuum) to 6.7 min (45 atoms, 48 k-points, cell with vacuum) on 16 vCPUs, summing to 26 min.", "r²SCAN+rVV10 single point, 2 runs (5 atoms, spin-polarised): 36 s (252 k-points) and 40 s (280 k-points) on 4 vCPUs (AMD EPYC).", "r²SCAN+rVV10 single point with band energies, 3 runs (spin-polarised, cell with vacuum): from 2.5 min (30 atoms, 28 k-points, bands at 26 k-points) to 14 min (90 atoms, 8 k-points, bands at 14 k-points) on 16 vCPUs (AMD EPYC), summing to 19 min.", "r²SCAN+rVV10 single point with band energies, 2 runs (5 atoms, bands at 1 k-point, spin-polarised): 8 s (75 k-points) and 11 s (196 k-points) on 4 vCPUs (AMD EPYC).", "HSE06 single point with band energies (5 atoms, 75 k-points, bands at 4 k-points, spin-polarised): 28 s on 16 vCPUs (AMD EPYC).", "HSE06 single point (5 atoms, 75 k-points, spin-polarised): 39 s on 16 vCPUs (AMD EPYC).", "HSE06 single point, 3 runs (spin-polarised, cell with vacuum): from 1.9 min (20 atoms, 8 k-points) to 4.8 min (60 atoms, 2 k-points) on 16 vCPUs (AMD EPYC), summing to 8.6 min.", "Together these used 25 vCPU-hours.", "These runs were for 4 cuts of its faces together."]}}